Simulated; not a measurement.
{"formula": "MgFeTi4O10", "space_group": "Amm2", "property": "piezoelectric response", "method": {"name": "r²SCAN+U (U = 2.5 eV on Fe and 1.4 eV on Ti), from the Berry phases and stresses of strained cells, the Born charges and the vibrations at Γ, at 0 K, with those charges from Berry phases, and with the electronic permittivity in HSE06, in its magnetic order and averaged over that order's domains", "program": "dft", "known_error": "In our tests of r²SCAN on three crystals like wurtzite, d₃₃ was 2 to 20% from the measured one, and a soft crystal's coefficients, or those whose electrons' and atoms' parts largely cancel, can be much further off; none of those tests was on a magnet."}, "notes": ["Perturbation theory here doesn't take r²SCAN with spin, so the electronic permittivity, on which k² and g rest in part, is HSE06's. In our tests HSE06's electronic permittivity was 5% below the measured one in MnO, and 7 to 25% below PBEsol+U's in four oxides.", "The coefficients are the independent ones of one structural domain, in Voigt's notation, with x along a and y in the plane of a and b. e is for a held strain, and d for a free crystal. Both change sign in the inverted crystal.", "The remaining notes are on the crystal's structure and ground state.", "In our tests on oxides, the gap in r²SCAN with a U missed measured ones by 0.5 eV on average, and was about as often too wide as too narrow.", "r²SCAN+U can choose the wrong magnetic order, or give one to a crystal that really has none."], "values": {"largest_longitudinal_e_C_per_m2": 0.23, "largest_longitudinal_d_pC_per_N": 1.5, "largest_shear_d_pC_per_N": 3.0, "size_of_hydrostatic_d_pC_per_N": 0.3, "largest_longitudinal_g_mV_m_per_N": 7.3, "largest_thickness_coupling_k2_percent": 0.1, "largest_shear_thickness_coupling_k2_percent": 0.3, "largest_clamped_film_e31f_C_per_m2": 0.23, "largest_harvesting_figure_GPa": 0.25, "e_C_per_m2": {"e15": 0.22, "e24": 0.01, "e31": 0.12, "e32": -0.08, "e33": 0.07}, "d_pC_per_N": {"d15": 3.0, "d24": 0.1, "d31": 0.6, "d32": -0.7, "d33": 0.4}, "elastic_constants_GPa": {"C11": 279, "C12": 117, "C13": 103, "C22": 319, "C23": 158, "C33": 290, "C44": 52.5, "C55": 71.5, "C66": 74.5}}, "structure": {"cell": {"a": 10.076, "b": 3.738, "c": 9.78}, "sites": [["Mg", "2a", 0, 0, 0], ["Fe", "2b", 0.5, 0, 0.3873], ["Ti", "4c", 0.1814, 0, 0.3276], ["Ti", "4c", 0.3149, 0, 0.0607], ["O", "2a", 0, 0, 0.4122], ["O", "2b", 0.5, 0, 0.9891], ["O", "4c", 0.1363, 0, 0.1487], ["O", "4c", 0.1868, 0, 0.8817], ["O", "4c", 0.3074, 0, 0.5085], ["O", "4c", 0.3605, 0, 0.241]], "relaxed_in": "r²SCAN+U (U = 2.5 eV on Fe and 1.4 eV on Ti)", "starting_structure": "a calculated one from the Materials Project"}, "ground_state": {"method": "r²SCAN+U", "program": "dft", "energy_above_hull_meV_per_atom": 1, "magnetic_order": "antiferromagnetic"}, "notes_on_the_results": {"notes": ["The longitudinal e is largest in size along (x, y, z) = (0.79, 0.00, 0.62), at +0.23 C/m². Of that, +0.01 comes from the electrons with the atoms held, and +0.22 from the atoms' shifts, to which the vibration at 265 cm⁻¹ (61% O and 36% Ti, by kinetic energy) gives +0.25.", "A plate's most nearly longitudinal thickness vibration has a coupling k² of up to 0.1%, with the plate's normal along (x, y, z) = (0.77, 0.00, 0.64). Along it, the static permittivity with the cell held is 22.7, and the stiffness against stretching is 265 GPa. A shear thickness vibration's k² is up to 0.3%, with the normal along a. Its motion is along (x, y, z) = (0.00, 0.00, 1.00), with an e of 0.22 C/m² in size and a stiffness at zero field of 71.5 GPa. The static permittivity along that normal is 25.5.", "In a film that its substrate holds in the plane, the transverse coefficient e₃₁,f, which is the charge on its faces for a stretch in the plane, is up to 0.23 C/m² in size, with the film's normal along (x, y, z) = (0.86, 0.00, 0.50). With that normal, e₃₁,f is −0.23 C/m² for a stretch along (x, y, z) = (−0.50, 0.00, 0.86), against −0.16 for one across that. Of the −0.23, −0.03 comes from the electrons with the atoms held, and −0.20 from the atoms' shifts, to which the vibration at 265 cm⁻¹ (61% O and 36% Ti, by kinetic energy) gives −0.37. The harvesting figure e₃₁,f²/ε is up to 0.25 GPa, with the normal along (x, y, z) = (0.85, 0.00, 0.52), where the film's relative permittivity is 23.7.", "In size, the largest longitudinal d is 1.5 pC/N, along (x, y, z) = (0.79, 0.00, 0.61). The largest voltage coefficient g of a plate with electrodes on its faces, which is d over the free crystal's permittivity, both along its normal, is 7.3 mV m/N, along (x, y, z) = (0.75, 0.00, 0.66). The largest shear coefficient of any cut is 3.0 pC/N in size, with the field along a, and the shear in a plane that contains the field. The hydrostatic coefficient, which is the polarisation that an equal pressure on all sides gives, is 0.3 pC/N in size. For a field along the polar axis, in whichever sense gives the larger result, the least of the three principal strain coefficients is −0.6 pC/N. That is no further from zero than its error of 0.8 pC/N, so its sign isn't settled.", "For comparison, the crystal was relaxed again and calculated wholly in PBEsol, with a U of 3.5 eV on Fe. Its volume there is 1.2% smaller. Its gap on the k-mesh is then 1.37 eV. That gives a largest longitudinal e of 0.26 C/m² and d of 1.8 pC/N. That relaxation, and any run in PBEsol with phonons or Berry phases, count in this record's times, but not in its values."]}, "run_times": {"this_property": ["r²SCAN+U finite-difference Γ-point phonons with their ground state (32 atoms, 81 k-points, spin-polarised): 41 min on 16 vCPUs (AMD EPYC).", "r²SCAN+U single point with Berry-phase polarisation, 62 runs (32 atoms, 7×7×7 k-mesh, spin-polarised): 59 s to 5.5 min each on 16 vCPUs, summing to 4.0 h.", "HSE06 single point (32 atoms, 36 k-points, spin-polarised): 18 min on 16 vCPUs (AMD EPYC).", "HSE06 DFPT permittivity and Born charges with their ground state (32 atoms, 36 k-points, further k-points of its own for the field's response, spin-polarised): 30 min on 32 vCPUs (Intel Xeon).", "PBEsol+U single point, 3 runs (32 atoms, spin-polarised): from 65 s (36 k-points) to 95 s (108 k-points) on 4 vCPUs (Intel Xeon), summing to 3.8 min.", "PBEsol+U search for the lowest filling of the orbitals (32 atoms, 6 k-points, spin-polarised, light settings): 48 s on 4 vCPUs (Intel Xeon 6975P-C).", "PBEsol+U relaxation (32 atoms, 36 k-points, spin-polarised, 6 steps): 45 s on 16 vCPUs (Intel Xeon).", "PBEsol+U single point with band energies, 2 runs (32 atoms, 108 k-points, spin-polarised): 4 s (bands at 37 k-points) and 5 s (bands at 73 k-points) on one H100 GPU.", "PBEsol+U DFPT Γ-point phonons, permittivity and Born charges with their ground state (32 atoms, 81 k-points, further k-points of its own for the field's response, spin-polarised): 6.5 min on 16 vCPUs (AMD EPYC).", "PBEsol+U single point with Berry-phase polarisation, 9 runs (32 atoms, 7×7×7 k-mesh, spin-polarised): 71 s to 2.6 min each on 16 vCPUs (AMD EPYC), summing to 16 min.", "Together these used 102 vCPU-hours and 10 s of an H100."]}}